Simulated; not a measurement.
{"formula": "Sr2CuRhO6", "space_group": "I4/m", "property": "magnetic ordering temperature, exchange couplings and magnons", "method": {"name": "r²SCAN linear response, with a classical Monte Carlo", "program": "The DFT code and UppASD 6.0.2"}, "notes": ["These values belong to the calculated collinear order, which may well not be the real one, and another order would have others.", "The spins are turned slightly, with all the electrons free to relax, and the energy is mapped on E = −Σ J e·e over pairs of unit vectors, so a positive J favours parallel spins.", "The Curie–Weiss temperature is much rougher than an ordering temperature, and can have the wrong sign where couplings compete.", "A coupling's neighbours are the number of such pairs that an atom of its first site has, on average.", "An element's sites are numbered as they come in the structure.", "The remaining notes are on the crystal's structure and ground state.", "Without a U, r²SCAN can turn an insulating oxide or halide with moments into a metal.", "r²SCAN can give a metal moments that are too large, or that the real one lacks, and can choose the wrong order."], "caution": "Some of these results are doubtful; see the notes after them.", "structure": {"cell": {"a": 5.436, "c": 8.094}, "sites": [["Sr", "4d", 0, 0.5, 0.25], ["Cu", "2a", 0, 0, 0], ["Rh", "2b", 0, 0, 0.5], ["O", "4e", 0, 0, 0.2597], ["O", "8h", 0.2037, 0.2999, 0]], "relaxed_in": "r²SCAN", "starting_structure": "a calculated one from the Open Quantum Materials Database"}, "values": {"curie_temperature_K": 350, "mean_field_temperature_K": 484, "curie_weiss_temperature_K": 312, "model_keeps_the_order": true, "magnon_bandwidth_meV": 296, "mean_spins_with_what_they_induce_μB": {"Cu": 1.43, "Rh": 2.57}, "chief_couplings": [{"pair": "Cu–Rh", "distance_Å": 3.84, "neighbours": 4, "J_meV": 21.9}, {"pair": "Cu–Rh", "distance_Å": 4.05, "neighbours": 2, "J_meV": 6.7}, {"pair": "Cu–Cu", "distance_Å": 5.44, "neighbours": 4, "J_meV": 3.2}, {"pair": "Cu–Cu", "distance_Å": 7.69, "neighbours": 4, "J_meV": 4.5}, {"pair": "Cu–Cu", "distance_Å": 8.09, "neighbours": 2, "J_meV": 16.4}, {"pair": "Rh–Rh", "distance_Å": 5.58, "neighbours": 8, "J_meV": -1.6}, {"pair": "Rh–Rh", "distance_Å": 7.69, "neighbours": 4, "J_meV": -1.8}]}, "ground_state": {"method": "r²SCAN", "program": "dft", "energy_above_hull_meV_per_atom": 25, "magnetic_order": "ferromagnetic"}, "notes_on_the_results": {"notes": ["An oxide or a halide without a gap is often a false metal, whose couplings can be far from the real crystal's.", "In this calculation it is a metal. The moments on O2 (0.30 μB) and O1 (0.28 μB) count as induced, and not as spins. Induced moments are by Hirshfeld's partitioning.", "All of one atom's couplings add up to: Cu +158, Rh +74.7 meV. The model fades them out between 12 and 24 Å, and each sum is of the faded ones, though the chief couplings are given whole.", "In the model this order is stable against every small turn, so no spiral, canting or other order lies lower.", "The magnons are from linear spin-wave theory without anisotropy, and the stiffness D of ħω = Dq² is 268 meV Å², the geometric mean of three principal values that run from 210 to 440. That is an exchange stiffness A of 3.6 pJ/m. But the long waves depend too much on distant couplings for that to be given as a value. The higher magnons would be broadened by the electrons' spin flips.", "The response is on a k-mesh of 729 points, with a smearing of 0.1 eV.", "A metal's distant couplings converge slowly. In our test on 142 metals of up to 16 atoms, by the force theorem, a k-mesh 1.5 times as fine, with the couplings faded out by 36 Å, changed the mean-field temperature by a median 1%. It changed those stiffnesses and magnon speeds that we would give as values by a median 3%, and one in ten by over 14%, and it reversed the order's stability against small turns in 9 of the metals.", "The remaining notes are on the crystal's structure and ground state.", "The crystal's relaxation began in space group P-1 with 10 atoms in the primitive cell, and ended within 0.03 Å of the higher symmetry of space group I4/m.", "The Cu and Rh ions lie on a symmetry axis and, by a rough count from the net moment, may have their d level partly filled. Uniform strains that split it led to no clearly lower state, but no run started from a Jahn–Teller distortion that alternates from ion to ion. So r²SCAN could have missed a gap that needs such a distortion, or an order of the orbitals or charges.", "The ground state leaves out spin–orbit coupling, which is strong on Rh, and can change or remove the moments, and with them the order and any gap."]}, "run_times": {"this_property": ["r²SCAN single point (10 atoms, 5×5×5 k-mesh, spin-polarised, light settings): 7 s on 4 vCPUs (AMD EPYC).", "r²SCAN single point with exchange couplings (10 atoms, 9×9×9 k-mesh, spin-polarised): 4.1 min on 8 vCPUs (Intel Xeon).", "UppASD, classical Heisenberg Monte Carlo temperature scan with the model's ground state and spin waves (2 spins and 986 couplings per cell, supercells of some thousands of spins): 5.7 min on 2 vCPUs (Intel Xeon).", "Together these used 44 vCPU-minutes."]}}